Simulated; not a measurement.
{"step": "AlI2* + CuI* → AlI3* + Cu*", "face": "θ-CuAl₂(001)", "about": "Part of a network of reactions for the thermal atomic layer deposition of CuAl2 on itself. The slab was cut from the crystal at rev-vdW-DF2's lattice (a = 6.044, c = 4.870 Å), and is 7.1 Å thick, with its lowest 55% of atoms held and Al outermost. In rev-vdW-DF2 it had the lowest surface energy of 29 endings of 9 low-index faces that aren't polar, each in its smallest cell, at chemical potentials midway between those of the film's equilibria with its two neighbouring solids. In rev-vdW-DF2's tests of this slab with Cl, CO and an adatom, a finer k-mesh than the energies' moved an energy of adsorption by up to 0.07 eV (5.8%), a wider cell (where the site was the same) by 0.02 eV (1.8%), and more held layers by 0.10 eV (8.0%), where the percentages are of those energies' mean size. The film is taken to be this form of the crystal, though it may grow in another, or be amorphous.", "method": "Plane-wave PAW DFT in our DFT code. rev-vdW-DF2 made the structures and vibrations, from starts that learned potentials proposed, and r²SCAN+rVV10, optB88-vdW and RPBE are single points on those structures. optB88-vdW is close kin to rev-vdW-DF2, so their agreement shows little, and RPBE has no dispersion, so it binds large fragments too weakly. A star marks what is adsorbed. Each fragment is alone in its cell on a clean face, where a film that grows is crowded and rough. Energies are electronic, with no zero-point energy unless they say so. The slab is Al64Cu24, with its lowest 48 atoms held, in a cell of 1.46 nm² by 25 Å, with a dipole correction. Its k-mesh is 3×3 for structures and 3×3 for energies, which are extrapolated from a Gaussian smearing of 0.2 eV. Each energy had a search for lower electronic states. rev-vdW-DF2's also tested for a magnet, and the other methods have spin only where it found one. Wavenumbers are with the slab held still, so by the reduced mass the stretch of a bond to one of its atoms is too low, by up to about half where that atom is much the lighter. Reactants and products are each at their lowest found, and apart, from runs that aren't among those timed here. For a metal complex that any cycle doses, a whole silane, H2, O2, O3 and N2O, that is only among the forms in which it lands from the gas. Atoms count as bonded within 1.22 times the sum of their covalent radii plus 0.1 Å, and hollows of different stacking aren't told apart.", "search": "The learned potential PET-MAD began 18 scans and 40 guesses with the bonds half made, and refined the lowest, which it also tried at 24 other places. Another learned potential climbed from 32 copies of the lowest tops. DFT tried 4 of the lowest paths, and a lower one may exist. Moves between sites and conformers are taken to be faster than the step. One calculator jumped between all these structures, which is the likely cause of any warning on its trajectory's energy.", "known_errors": ["Against 15 barriers of small molecules on Ru, Rh, Ir and NiAl, derived from measurements (three are those of functionals that match molecular beams, one of them RPBE), the mean absolute error was 0.41 eV (46% of the mean size) in rev-vdW-DF2, 0.50 (55%) in r²SCAN+rVV10, 0.35 (39%) in optB88-vdW and 0.16 (18%) in RPBE. On average rev-vdW-DF2 put the 7 from the gas 0.56 eV (77%) too low, the 5 splittings on the surface 0.29 eV (31%) too low and the 3 recombinations 0.28 eV (22%) too high. In rev-vdW-DF2, 29 differences between them of over 0.2 eV (0.87 on average) were 58% off, and 86% had the right sign. So rev-vdW-DF2 missed our pass mark (0.2 eV and 25%, with differences under 50% off and 85% right in sign). RPBE met it. Trends between faces are barely tested. No measured case had a halogen, a precursor or a large ligand, or was on Mo or a silicide.", "In all 26 whole reactions that were checked against tabulated enthalpies (of metal halides, carbonyls and RuO₄), all four methods put the way from the gaseous precursor to the film too far uphill, by a mean 1.6 to 1.9 eV a molecule (47% to 57% of the mean size). Their spread doesn't show this error, and how it's shared among the steps is unknown.", "A random 162 steps were searched again on PET-MAD alone, about three times as hard and from another seed. In rev-vdW-DF2 its top was over 0.1 eV lower (about 14% of a typical barrier) in 24, and that much higher in 11. Only 10 of the lower ones were converged saddles that lead to the products, and those were at most 0.5 eV lower.", "As a test of the program alone, VASP made r²SCAN+rVV10 single points on the same structures for 1099 steps of smaller fragments without spin. Its barriers differed from our DFT code's by a mean 0.004 eV (0.6% of their mean size), and by at most 0.03."], "outcome": "The top is a saddle that was converged on DFT's forces, with a negative curvature along its mode. DFT relaxations from its two sides gave the structures before and after it. Those could stop at 0.05 eV/Å, so either may be a shelf and no true minimum. It's the highest point of a path of several stages, not all of which DFT followed.", "top_above_the_reactants_eV": {"rev-vdW-DF2": 0.52, "r²SCAN+rVV10": 0.64, "optB88-vdW": 0.52, "RPBE": 0.55, "range": "0.12 eV, 22% of their mean size (0.12 eV without RPBE)"}, "reaction_energy_eV": {"rev-vdW-DF2": 0.34, "r²SCAN+rVV10": 0.28, "optB88-vdW": 0.3, "RPBE": 0.35, "range": "0.07 eV, 22% of their mean size (0.06 eV without RPBE)", "signs": "agree"}, "rates": {"about": "By transition-state theory, at kT/h over the highest in free energy of the top and the two sides, with no tunnelling, diffusion or count of equivalent paths. Where two fragments meet, a constant is per site, and is to be multiplied by both coverages. The adsorbate's atoms vibrate harmonically on a rigid slab, with imaginary modes and those under 50 cm⁻¹ raised to that, which understates the entropy of what is loosely bound.", "°C": [200, 300, 400], "forward": {"rev-vdW-DF2_zero_point_change_to_the_top_eV": -0.01, "rev-vdW-DF2_prefactor_over_the_top_at_300_°C_per_s": "1.6e+12", "log10_rate_constant_per_s": {"rev-vdW-DF2": [6.7, 7.7, 8.4], "r²SCAN+rVV10": [5.5, 6.6, 7.5], "optB88-vdW": [6.7, 7.7, 8.3], "RPBE": [6.4, 7.4, 8.1], "range": [1.2, 1.1, 0.9], "range_without_RPBE": [1.2, 1.1, 0.9]}}, "backward": {"rev-vdW-DF2_zero_point_change_to_the_top_eV": -0.01, "rev-vdW-DF2_prefactor_over_the_top_at_300_°C_per_s": "3.5e+12", "log10_rate_constant_per_s": {"rev-vdW-DF2": [10.7, 11.0, 11.3], "r²SCAN+rVV10": [8.8, 9.5, 9.9], "optB88-vdW": [10.3, 10.7, 11.0], "RPBE": [10.5, 10.8, 11.1], "range": [1.9, 1.5, 1.4], "range_without_RPBE": [1.9, 1.5, 1.4]}}}, "in_rev-vdW-DF2": {"apart": {"AlI2*": "Al to 2 Al; I to 1 Al (×2)", "CuI*": "Cu to 4 Al and 1 Cu; I to 1 Al", "AlI3*": "Al to 1 Al; I to 1 Al (×2)", "Cu*": "Cu to 4 Al and 2 Cu"}, "along_the_path": {"before": {"eV_against_the_top_on_the_structures_mesh": -0.36, "parting_Cu4–I5_Å": 2.54, "forming_Al1–I5_Å": 2.73, "bonded": "Al to 1 Al; I to 1 Al; Cu to 4 Al and 1 Cu"}, "top": {"eV_against_the_top_on_the_structures_mesh": 0.0, "parting_Cu4–I5_Å": 3.63, "forming_Al1–I5_Å": 2.58, "bonded": "Al to 1 Al; I to 1 Al (×2); Cu to 4 Al and 1 Cu"}, "after": {"eV_against_the_top_on_the_structures_mesh": -0.06, "parting_Cu4–I5_Å": 4.81, "forming_Al1–I5_Å": 2.54, "bonded": "Al to 1 Al; I to 1 Al (×2); Cu to 4 Al and 1 Cu"}}, "at_the_top": {"bonds_to_the_slab_Å": {"Al1–Al(s)": [2.51], "I2–Al(s)": [2.92], "I3–Al(s)": [2.85], "Cu4–Cu(s)": [2.42], "Cu4–Al(s)": [2.51, 2.53, 2.53, 2.54]}, "own_bonds_Å": {"Al1–I2": 2.71, "Al1–I3": 2.68, "Al1–I5": 2.58}, "bader_charge_e": -1.87, "bader_charges_e": {"Al1": 1.06, "I2": -0.7, "I3": -0.72, "Cu4": -0.83, "I5": -0.68}, "work_function_eV": {"clean": 4.06, "with_it": 4.55}, "d_band_centre_of_the_bonded_atoms_when_clean_eV": -3.8, "largest_move_of_a_slab_atom_Å": 0.32, "wavenumbers_cm-1": "18i 21 22 34 51 56 61 73 97 108 113 153 229 276 312", "structure_Å": "Al1 0.00 0.00 2.47; I2 0.82 2.50 3.13; I3 -2.62 0.24 2.99; Cu4 -0.77 -4.20 1.33; I5 0.89 -2.06 3.76; Al(s) 0.20 -0.31 -0.02; Al(s) 1.13 2.71 0.24; Al(s) -2.90 0.72 0.19; Cu(s) -0.80 -4.32 -1.08; Al(s) -2.76 -5.36 0.26; Al(s) -1.78 -2.26 0.11; Al(s) 0.19 -6.28 0.26; Al(s) 1.28 -3.34 0.14"}}, "doubts": ["Some of these results are doubtful; see the notes after them."], "notes_on_the_results": {"doubts": ["Cu* moves distant atoms of the slab by up to 0.63 Å, so its energy may include a change of the face itself."]}, "run_times": ["a search for a fragment's poses with the learned potential PET-MAD (91 atoms): 313 s on 16 vCPUs (AMD EPYC).", "a search for a step's saddles with the learned potential PET-MAD (93 atoms): 1,660 s on 16 vCPUs (AMD EPYC).", "rev-vdW-DF2 search for a saddle and its ends in our DFT code, with the learned potential PET-MAD choosing the steps, 2 runs (93 atoms): 988 to 3,437 s each on 16 vCPUs (AMD EPYC).", "rev-vdW-DF2 relaxation of a slab in our DFT code (88 atoms): 45 s on 16 vCPUs (AMD EPYC).", "rev-vdW-DF2 single point on a slab in our DFT code, with a search for lower electronic states, 3 runs (88 to 93 atoms): 29 to 341 s each on 16 vCPUs (AMD EPYC).", "r²SCAN+rVV10 single point on a slab in our DFT code, with a search for lower electronic states, 2 runs (88 to 93 atoms): 112 to 201 s each on 16 vCPUs (AMD EPYC, Intel Xeon).", "optB88-vdW single point on a slab in our DFT code, with a search for lower electronic states, 2 runs (88 to 93 atoms): 32 to 63 s each on 16 vCPUs (AMD EPYC).", "RPBE single point on a slab in our DFT code, with a search for lower electronic states, 2 runs (88 to 93 atoms): 34 to 46 s each on 16 vCPUs (AMD EPYC).", "searches for saddles and their ends with a learned potential, and not DFT (93 atoms): 24 s on one shared H100.", "rev-vdW-DF2 force constants of an adsorbate by finite differences in our DFT code (93 atoms): 773 s on 16 vCPUs (AMD EPYC)."]}